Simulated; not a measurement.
{"formula": "BAs", "crystal": "BAs", "space_group": "F-43m", "property": "how much a point defect lowers the lattice thermal conductivity", "of": {"defect": "Mg on B's site", "site": "4a (0, 0, 0)", "charge": -1, "unpaired_electrons": 0, "guest's_distance_from_that_site_in_r²SCAN_Å": 0.0, "masses_amu": {"Mg": 24.3, "B": 10.8}, "1e20_per_cm3_as_percent_of_the_atoms": 0.14}, "series": ["Defects on B's site in BAs, at a charge of −1, as scatterers of heat", "Mg on B's site in BAs, at each charge, as a scatterer of heat", "Mg on B's site in different crystals, at a charge of −1, as a scatterer of heat"], "method": {"programs": "VASP 6.6.1 for the forces, phono3py 4.13 for three-phonon scattering and the Boltzmann equation, FourPhonon 1.3 for four-phonon scattering, and our own scripts for the sum over the three lowest branches, isotope scattering (by Tamura's formula), relaxations, force constants and T-matrix", "steps": ["The defect's spin and starting structure were taken from a separate search of ours in VASP, among several structures.", "It was relaxed in r²SCAN in supercells of 64 and 216 sites, and from r²SCAN's structure in HSE06 and in PBEsol in 64, each at that method's own lattice constants, in a uniform background charge. Since one k-point can distort a defect in the small supercell, r²SCAN relaxed it there with 4 symmetric ones, and the force that one alone then leaves was taken out of the other two methods' relaxations. Its distances and stretching constants are given for the large supercell in r²SCAN, and for the small one in the other two.", "In each of those, force constants were calculated for the guest and its first neighbours, and for any far-moved or spin-bearing atoms and their neighbours, by moves of ±0.02 Å, with symmetry used for equivalent atoms. In r²SCAN's small supercell that was done for the nearest 17 atoms, out to about the second neighbours, and every method takes the outer ones' part from there. HSE06 and PBEsol take the change from the small supercell to the large one from r²SCAN. Further out, to about 9 Å, the change in the force constants comes from the defect's strain and the pure crystal's third-order constants.", "Each phonon's rate of scattering is the T-matrix's, which holds to all orders for one defect in an endless crystal (after Mingo and others, 2010). It's averaged over the defect's orientations, multiplied by the concentration, and added to the phonon's other rates. A rate that is given for a frequency is a weighted mean over the phonons within about 12% of it, each scaled to it as the fourth power (or within about 20% and as the square, for the pure crystal's). So near a sharp resonance it can be far from the rate at that very frequency. Mass and bonds interfere, so their separate parts don't add up to the whole. A resonance here is a frequency at which one scattering channel's phase shift rises through an odd multiple of π/2, where that channel scatters as strongly as it can. It may be sharp or very broad, and is counted only if the shift goes on by at least 0.1π before it falls back. The shifts are found with the crystal's spectrum smoothed over about 0.2% of its highest frequency, so a resonance that needs a sharper feature of that spectrum, such as a flat band's edge, isn't counted. In 200 tests on coarser grids of frequencies and wavevectors, 96% gave the same result within 3%. In the others the lowest resonance moved by up to 60%, or was found on only one grid.", "The pure crystal was relaxed in each method, at 0 K and with no thermal expansion. HSE06's was relaxed in r²SCAN with the hybrid's change in the forces and stress added, as found in a supercell of 64 atoms.", "Its harmonic force constants come from moving each atom by ±0.02 Å, in r²SCAN in a supercell of 216 atoms. HSE06's and PBEsol's are those, plus the method's own difference from r²SCAN in 64 atoms. Each supercell has one k-point, away from Γ, and a cutoff of 420 eV. The dipoles' long-range part has VASP's Born charges in PBEsol, and the electronic permittivity in r²SCAN from our DFT code.", "Its third- and fourth-order constants were fitted to the forces in small, randomly shaken supercells, in r²SCAN and in PBEsol. HSE06 has no fit of its own. It takes r²SCAN's, with the third order multiplied by 1.04, the ratio of the two methods' cubic forces in one shaken supercell.", "The conductivity is the lattice's alone, with three-phonon, four-phonon and natural isotope scattering, and is a mean over directions unless one is named. Relaxation times were summed over a mesh of 29,791 wavevectors, except in the three lowest branches, which our own script summed over 6,000 distinct ones that crowd towards Γ. There the three- and four-phonon rates are interpolated, with the three-phonon ones near Γ calculated on meshes two and four times as fine. For longer waves than were calculated, both are taken to fall as the square of the frequency. What the full solution of the Boltzmann equation adds to the relaxation times' result was taken from a mesh of 9,261 wavevectors, and the tunnelling between branches was added."], "known_error": "This method missed our pass mark against measurements at 300 K. For 11 impurities that give few free carriers, r²SCAN's added thermal resistivity is typically off by a factor of 1.6, either way, where the mark was 1.5. The worst three are off by 2.5 to 3, and the conductivity itself typically by 22%. Of 21 pairs of their samples that differ clearly, 15 are in the right order. A twelfth impurity gave no result. It's much worse for dopants that give free carriers. For five in Si, 3C-SiC and GaN, the measured added resistivity is typically four times r²SCAN's, and can be far more, probably because the carriers' own scattering is left out. So these values aren't those of a crystal with that many free carriers. The change in the force constants is cut off beyond the nearest atoms, in every method alike. Against r²SCAN's own forces for a frozen sound wave, on ten dopants, that put the bonds' part of the scattering off by about 10% in the middle of the acoustic band, and by a typical factor of 1.5 (2.7 at worst) at the lowest frequencies tested, either way. Against published calculations of 12 defects, r²SCAN's added resistivity is within 40% for nine. For three shallow dopants it's about two to four times smaller than theirs, which we haven't explained."}, "results": {"r²SCAN": {"mean_conductivity_at_300_K_without_free_carriers_W_per_m_K": {"pure": 1450, "1e17 per cm³": 1400, "1e18 per cm³": 1130, "1e19 per cm³": 465, "1e20 per cm³": 123, "1e21 per cm³": 39.3}, "defects_per_cm3_that_lower_it_by": {"a tenth": 3.8e+17, "half": 4.1e+18}, "with_1e20_defects_per_cm3": {"fall_at_300_K_percent": 92, "added_thermal_resistivity_at_300_K_m_K_per_kW": 7.5, "conductivity_at_300_K_with_part_of_the_scattering_W_per_m_K": {"the change of mass alone": 996, "the change of the bonds alone": 125}, "other_conductivities_W_per_m_K": {"at 200 K": {"pure": 2620, "with_defects": 164}, "at 400 K": {"pure": 882, "with_defects": 103}, "at 600 K": {"pure": 435, "with_defects": 82.8}, "with boundaries that limit free paths to 20 nm, at 300 K": {"pure": 24.7, "with_defects": 17.1}, "with boundaries that limit free paths to 100 nm, at 300 K": {"pure": 111, "with_defects": 41.1}, "with boundaries that limit free paths to 1000 nm, at 300 K": {"pure": 617, "with_defects": 73.8}}, "below_which_half_of_the_heat_is_carried_by_relaxation_times_at_300_K": {"frequency_THz": {"pure": 5.7}, "free_path_nm": {"pure": 870}}, "mean_scattering_rates_of_phonons_at_300_K_per_ns": {"1.5 THz": {"by_the_defects": 0.64, "by_their_mass_alone": 0.0074, "by_their_bonds_alone": 0.62, "in_the_pure_crystal": 3.8}, "2 THz": {"by_the_defects": 2.5, "by_their_mass_alone": 0.025, "by_their_bonds_alone": 2.3, "in_the_pure_crystal": 7.9}, "3 THz": {"by_the_defects": 91, "by_their_mass_alone": 0.15, "by_their_bonds_alone": 40, "in_the_pure_crystal": 8.1}, "4 THz": {"by_the_defects": 110, "by_their_mass_alone": 0.79, "by_their_bonds_alone": 140, "in_the_pure_crystal": 4.7}, "6 THz": {"by_the_defects": 79, "by_their_mass_alone": 1.9, "by_their_bonds_alone": 78, "in_the_pure_crystal": 3.8}, "8 THz": {"by_the_defects": 57, "by_their_mass_alone": 0.47, "by_their_bonds_alone": 56, "in_the_pure_crystal": 9.2}}}, "lowest_resonance": {"frequency_THz": 3.3}, "the_guest's_neighbours": [{"to": "4 As", "distance_Å": 2.35, "stretching_constant_eV_per_Å2": 10.8}], "B's_neighbours_in_the_pure_crystal": [{"to": "4 As", "distance_Å": 2.07, "stretching_constant_eV_per_Å2": 8.2}], "principal_stiffnesses_against_moving_that_atom_alone_eV_per_Å2": {"Mg": [14.4, 14.4, 14.4], "B in the pure crystal": [16.8, 16.8, 16.8]}}, "HSE06": {"mean_conductivity_at_300_K_without_free_carriers_W_per_m_K": {"pure": 1620, "1e17 per cm³": 1570, "1e18 per cm³": 1240, "1e19 per cm³": 490, "1e20 per cm³": 127, "1e21 per cm³": 39.7}, "defects_per_cm3_that_lower_it_by": {"a tenth": 3.4e+17, "half": 3.7e+18}, "with_1e20_defects_per_cm3": {"fall_at_300_K_percent": 92, "added_thermal_resistivity_at_300_K_m_K_per_kW": 7.3, "conductivity_at_300_K_with_part_of_the_scattering_W_per_m_K": {"the change of mass alone": 1080, "the change of the bonds alone": 129}, "other_conductivities_W_per_m_K": {"at 200 K": {"pure": 2810, "with_defects": 171}, "at 400 K": {"pure": 1010, "with_defects": 107}, "at 600 K": {"pure": 505, "with_defects": 86.4}, "with boundaries that limit free paths to 20 nm, at 300 K": {"pure": 25.3, "with_defects": 17.4}, "with boundaries that limit free paths to 100 nm, at 300 K": {"pure": 114, "with_defects": 41.7}, "with boundaries that limit free paths to 1000 nm, at 300 K": {"pure": 657, "with_defects": 75.2}}, "below_which_half_of_the_heat_is_carried_by_relaxation_times_at_300_K": {"frequency_THz": {"pure": 5.8}, "free_path_nm": {"pure": 960}}, "mean_scattering_rates_of_phonons_at_300_K_per_ns": {"1.5 THz": {"by_the_defects": 0.66, "by_their_mass_alone": 0.0071, "by_their_bonds_alone": 0.63, "in_the_pure_crystal": 3.2}, "2 THz": {"by_the_defects": 2.6, "by_their_mass_alone": 0.024, "by_their_bonds_alone": 2.4, "in_the_pure_crystal": 6.8}, "3 THz": {"by_the_defects": 120, "by_their_mass_alone": 0.15, "by_their_bonds_alone": 48, "in_the_pure_crystal": 7.6}, "4 THz": {"by_the_defects": 110, "by_their_mass_alone": 0.75, "by_their_bonds_alone": 130, "in_the_pure_crystal": 4.7}, "6 THz": {"by_the_defects": 83, "by_their_mass_alone": 2.0, "by_their_bonds_alone": 82, "in_the_pure_crystal": 3.5}, "8 THz": {"by_the_defects": 60, "by_their_mass_alone": 0.52, "by_their_bonds_alone": 59, "in_the_pure_crystal": 8.4}}}, "lowest_resonance": {"frequency_THz": 3.3}, "the_guest's_neighbours": [{"to": "4 As", "distance_Å": 2.33, "stretching_constant_eV_per_Å2": 11.5}], "B's_neighbours_in_the_pure_crystal": [{"to": "4 As", "distance_Å": 2.06, "stretching_constant_eV_per_Å2": 8.9}], "principal_stiffnesses_against_moving_that_atom_alone_eV_per_Å2": {"Mg": [14.3, 14.3, 14.3], "B in the pure crystal": [17.8, 17.8, 17.8]}}, "PBEsol": {"mean_conductivity_at_300_K_without_free_carriers_W_per_m_K": {"pure": 1250, "1e17 per cm³": 1220, "1e18 per cm³": 1010, "1e19 per cm³": 447, "1e20 per cm³": 119, "1e21 per cm³": 36.8}, "defects_per_cm3_that_lower_it_by": {"a tenth": 4.6e+17, "half": 5e+18}, "with_1e20_defects_per_cm3": {"fall_at_300_K_percent": 90, "added_thermal_resistivity_at_300_K_m_K_per_kW": 7.6, "conductivity_at_300_K_with_part_of_the_scattering_W_per_m_K": {"the change of mass alone": 900, "the change of the bonds alone": 121}, "other_conductivities_W_per_m_K": {"at 200 K": {"pure": 2250, "with_defects": 160}, "at 400 K": {"pure": 770, "with_defects": 101}, "at 600 K": {"pure": 382, "with_defects": 80.3}, "with boundaries that limit free paths to 20 nm, at 300 K": {"pure": 24.3, "with_defects": 16.7}, "with boundaries that limit free paths to 100 nm, at 300 K": {"pure": 108, "with_defects": 39.8}, "with boundaries that limit free paths to 1000 nm, at 300 K": {"pure": 569, "with_defects": 70.7}}, "below_which_half_of_the_heat_is_carried_by_relaxation_times_at_300_K": {"frequency_THz": {"pure": 5.4}, "free_path_nm": {"pure": 840}}, "mean_scattering_rates_of_phonons_at_300_K_per_ns": {"1.5 THz": {"by_the_defects": 0.89, "by_their_mass_alone": 0.0083, "by_their_bonds_alone": 0.84, "in_the_pure_crystal": 3.5}, "2 THz": {"by_the_defects": 4.0, "by_their_mass_alone": 0.028, "by_their_bonds_alone": 3.5, "in_the_pure_crystal": 7.3}, "3 THz": {"by_the_defects": 230, "by_their_mass_alone": 0.18, "by_their_bonds_alone": 180, "in_the_pure_crystal": 6.9}, "4 THz": {"by_the_defects": 120, "by_their_mass_alone": 1.1, "by_their_bonds_alone": 130, "in_the_pure_crystal": 4.9}, "6 THz": {"by_the_defects": 71, "by_their_mass_alone": 1.6, "by_their_bonds_alone": 70, "in_the_pure_crystal": 4.0}, "8 THz": {"by_the_defects": 56, "by_their_mass_alone": 0.36, "by_their_bonds_alone": 55, "in_the_pure_crystal": 11}}}, "lowest_resonance": {"frequency_THz": 2.9}, "the_guest's_neighbours": [{"to": "4 As", "distance_Å": 2.34, "stretching_constant_eV_per_Å2": 10.8}], "B's_neighbours_in_the_pure_crystal": [{"to": "4 As", "distance_Å": 2.07, "stretching_constant_eV_per_Å2": 8.4}], "principal_stiffnesses_against_moving_that_atom_alone_eV_per_Å2": {"Mg": [13.5, 13.5, 13.5], "B in the pure crystal": [16.6, 16.6, 16.6]}}}, "agreement": "At 300 K, 1e20 of these defects per cm³ lower the mean conductivity by 92% in r²SCAN, 92% in HSE06 and 90% in PBEsol. So the methods agree closely on the added resistivity, whose largest value is 1.04 times the smallest. Beside that of the B that it replaces, the guest's mean stiffness is 15% lower in r²SCAN, 20% lower in HSE06 and 19% lower in PBEsol. In every method the change of the bonds alone scatters more than that of mass. The lowest resonance is at 3.3 THz in r²SCAN, 3.3 THz in HSE06 and 2.9 THz in PBEsol.", "structure": {"host": {"cell_in_Å": {"r²SCAN": {"a": 4.787}, "HSE06": {"a": 4.768}, "PBEsol": {"a": 4.778}}, "sites_in_r²SCAN": [["B", "4a", 0.0, 0.0, 0.0], ["As", "4c", 0.25, 0.25, 0.25]], "starting_structure": "a measured one from the Crystallography Open Database"}, "the_guest's_place_in_r²SCAN_as_fractions_of_the_cell": [0.0, 0.0, 0.0], "nearby_atoms_in_r²SCAN_in_Å_from_the_guest_with_x_along_a_and_y_in_the_plane_of_a_and_b": [["Mg", 0.0, 0.0, 0.0], ["As", 1.35, 1.35, 1.36], ["As", -1.36, -1.36, 1.36], ["As", -1.36, 1.35, -1.35], ["As", 1.35, -1.36, -1.35], ["B", 2.44, 2.44, 0.02], ["B", -2.45, -2.45, 0.02], ["B", -2.45, 0.02, -2.45], ["B", -0.02, 2.44, -2.44], ["B", 2.45, 0.02, 2.45], ["B", -0.02, -2.45, 2.45], ["B", 2.45, -2.45, -0.02], ["B", 0.02, -2.45, -2.45], ["B", 2.44, -0.02, -2.44], ["B", -2.45, 2.45, -0.02], ["B", -2.45, -0.02, 2.45], ["B", 0.02, 2.45, 2.45]]}, "notes": {"on all the methods": ["These values are for this defect alone, spread at random, with no clusters or precipitates. The higher concentrations may be far more than the crystal can dissolve.", "A charged defect comes with free carriers or with other defects that balance its charge, and their own scattering is left out, as is any heat that carriers conduct. For a shallow dopant, the free carriers can scatter more than the dopant does.", "Spin–orbit coupling is left out.", "In r²SCAN, the added resistivity at 1e20 per cm³ changes by 4.6% without the finest mesh of wavevectors, by relaxation times, and by 4.5% if the second neighbours' own force constants come from the strain alone.", "The pure crystal's own force constants and scattering rates were calculated once beforehand, in 80 core-hours, which the runs below leave out.", "VASP prints its BRMIX warning once in a charged cell's first, rough run, since that starts from neutral atoms' density. That one is harmless."]}, "run_times": ["r²SCAN relaxation in VASP, 2 runs (64 to 216 atoms): 283 to 444 s each on 32 vCPUs (AMD EPYC, Intel Xeon).", "r²SCAN relaxation in VASP (64 atoms): 38 s on 16 vCPUs (AMD EPYC).", "r²SCAN force constants in VASP (64 atoms): 393 s on 16 vCPUs (AMD EPYC).", "the change in the force constants, and the supercell's stability, 4 runs: 1 to 2 s each on 4 vCPUs (AMD EPYC, Intel Xeon).", "r²SCAN force constants in VASP (216 atoms): 1,166 s on 32 vCPUs (Intel Xeon).", "the T-matrix, and the Boltzmann equation in phono3py, 3 runs: 272 to 372 s each on 16 vCPUs (AMD EPYC, Intel Xeon).", "the scattering's phase shifts, for any resonances, 3 runs: 80 to 96 s each on 16 vCPUs (AMD EPYC).", "HSE06 relaxation in VASP (64 atoms): 299 s on 16 vCPUs (AMD EPYC).", "HSE06 force constants in VASP (64 atoms): 940 s on 16 vCPUs (AMD EPYC).", "PBEsol relaxation in VASP (64 atoms): 51 s on 16 vCPUs (AMD EPYC).", "PBEsol force constants in VASP (64 atoms): 94 s on 16 vCPUs (AMD EPYC)."]}